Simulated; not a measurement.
{"formula": "Mg2SiS4", "space_group": "Pnma", "property": "dielectric response", "method": {"name": "r²SCAN perturbation theory, at 0 K", "program": "dft", "known_error": "In our tests against measurements, in r²SCAN, electronic permittivities of main-group and closed-shell compounds were typically 4% too high (65 crystals), and static ones under 20 were 4% off (85, mostly measured at room temperature)."}, "notes": ["The indices and the reflectance, at normal incidence, hold well below the gap and above the vibrations, and the polarisability is by Clausius and Mossotti's relation. A single permittivity is a mean over directions, and the single index and the reflectance follow from the mean electronic permittivity. The principal indices are listed lowest first, and the birefringence is their spread.", "Tensors have x along a and y in the plane of a and b, and a Born tensor is that of the atom at its site's listed position, with a row for each direction of the field. An element's sites are numbered in the structure's order.", "The listed frequencies are harmonic, at Γ and transverse, with each degenerate set given once. Stability away from Γ wasn't calculated.", "The remaining notes are on the crystal's structure and ground state.", "The gap in r²SCAN is typically 20 to 30% too narrow, by our tests."], "caution": "Some of these results are doubtful; see the notes after them.", "structure": {"cell": {"a": 12.722, "b": 7.434, "c": 5.926}, "sites": [["Mg", "4a", 0, 0, 0], ["Mg", "4c", 0.2312, 0.25, 0.4927], ["Si", "4c", 0.4105, 0.25, 0.9059], ["S", "4c", 0.065, 0.25, 0.739], ["S", "4c", 0.4078, 0.25, 0.2611], ["S", "8d", 0.1661, 0.5242, 0.2533]], "relaxed_in": "r²SCAN", "starting_structure": "a calculated one from the Materials Project"}, "values": {"static_permittivity": 9.02, "electronic_permittivity": 4.61, "ionic_permittivity": 4.42, "refractive_index": 2.15, "principal_refractive_indices": [2.112, 2.119, 2.207], "birefringence": 0.095, "reflectance_below_the_gap": 0.133, "electronic_polarisability_Å3_per_formula_unit": 18.3, "static_permittivity_tensor": [[8.54, 0, 0], [0, 9.03, 0], [0, 0, 9.5]], "electronic_permittivity_tensor": [[4.46, 0, 0], [0, 4.49, 0], [0, 0, 4.87]], "born_charges_e": [{"site": "Mg1", "mean": 2.16, "tensor": [[1.77, -0.54, 0.16], [-0.42, 2.21, -0.25], [-0.08, 0.06, 2.51]]}, {"site": "Mg2", "mean": 2.44, "tensor": [[2.73, 0, 0.11], [0, 2.37, 0], [-0.08, 0, 2.21]]}, {"site": "Si", "mean": 2.68, "tensor": [[2.27, 0, -0.01], [0, 2.5, 0], [0.01, 0, 3.29]]}, {"site": "S1", "mean": -1.77, "tensor": [[-2.24, 0, -0.07], [0, -1.36, 0], [0.03, 0, -1.71]]}, {"site": "S2", "mean": -1.88, "tensor": [[-1.36, 0, -0.03], [0, -1.36, 0], [-0.01, 0, -2.9]]}, {"site": "S3", "mean": -1.82, "tensor": [[-1.58, 0.3, 0.07], [0.4, -2.17, -0.06], [0.04, 0.02, -1.7]]}], "infrared_active_frequencies_cm-1": [82, 109, 126, 135, 142, 147, 170, 171, 176, 185, 219, 220, 238, 240, 243, 251, 259, 266, 272, 274, 284, 292, 297, 305, 318, 327, 340, 346, 404, 407, 492, 520, 548, 555, 565], "permittivity_that_each_adds": [0.04, 0.09, 0.02, 0.02, 0.0, 0.35, 0.0, 0.14, 0.0, 0.01, 0.03, 0.0, 0.18, 0.07, 0.2, 0.93, 0.4, 0.0, 0.29, 0.4, 0.0, 0.07, 0.07, 0.24, 0.02, 0.03, 0.17, 0.0, 0.0, 0.04, 0.23, 0.16, 0.17, 0.04, 0.0], "other_optical_frequencies_cm-1": [70, 94, 103, 106, 129, 133, 136, 138, 146, 160, 163, 172, 177, 178, 182, 188, 190, 198, 200, 208, 209, 213, 230, 236, 248, 261, 263, 265, 266, 270, 278, 279, 285, 305, 312, 334, 335, 404, 407, 493, 493, 499, 512, 519, 543, 551], "highest_polar_longitudinal_frequency_cm-1": 594}, "ground_state": {"method": "r²SCAN", "program": "dft", "energy_above_hull_meV_per_atom": 0, "magnetic_order": "none"}, "notes_on_the_results": {"notes": ["The k-mesh may be coarse for the vibrations. It wasn't refined further, since a small error in their forces would change the static permittivity by under 4%.", "Of the 4.42 that the ions add to the mean permittivity, 0.93 comes from the vibration at 251 cm⁻¹ (kinetic energy 73% Mg and 26% S), 0.40 from that at 259 cm⁻¹ (56% Mg and 41% S) and 0.40 from that at 274 cm⁻¹ (71% S and 28% Mg). The lowest vibration that adds 0.1 or more is at 147 cm⁻¹ (63% Mg and 32% S), and adds 0.35. The polar vibrations' mean frequency, weighted by what each adds and taken over inverse squares, is 236 cm⁻¹. That leaves out those under 109 cm⁻¹, which together add only 0.04.", "The lowest optical vibration's kinetic energy is 65% S, 22% Mg and 13% Si, and the highest one's 67% Si and 30% S.", "The structure's symmetry forbids piezoelectricity."]}, "run_times": {"this_property": ["r²SCAN DFPT Γ-point phonons, permittivity and Born charges with their ground state (28 atoms, 16 k-points, 16-point k-mesh for the density and further k-points of its own for the field's response): 87 s on 16 vCPUs (AMD EPYC)."]}}